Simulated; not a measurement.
{"formula": "Sc2Pd3Cu2", "space_group": "C2/m", "property": "orbital make-up of the electronic states", "method": {"name": "r²SCAN, with Löwdin's projections of the states", "program": "our DFT code", "known_error": "In our tests on 61 crystals, our DFT code and VASP agreed within 0.05 eV on a centre and 1 point on a share nine times in ten, but another choice of orbitals often changes a share by 10 to 60% of itself, and typically moves a centre by 0.1 eV, or by 0.3 for an early metal's d and 0.7 for a metal's p."}, "notes": ["Our DFT code projects the states on free atoms' orbitals, made orthogonal by Löwdin's method, and our own script averages over energy, so counts and shares are approximate.", "A shell's centre is the mean energy of the middle 80% of its filled states, over all its element's atoms, and its marks are the means around their 10% and 90% points. Its count includes its share of the bonds, so a formally empty shell has one too.", "Energies are from the Fermi level, and states are counted down to −12 eV, or −17 for Sc 3d. A shell may have gaps between its marks, so its centre is a mean and needn't be a level. Weight in a distant band can pull a mark far out, and the centre too.", "Densities of states are of both spins, and are converged to about 5%, except beside narrow peaks and in dips. Those at the Fermi level are averaged over about 0.1 eV, so beside a steep edge they take in its tail.", "The rest of the states lies in shells that aren't named, such as most elements' outer s, or in no orbital, as between the atoms. Most metals' empty p shells aren't projected on, so their neighbours' counts and shares take in part of that weight.", "The d shell of Sc is wide enough to take in part of the neighbours' states, so its weight in the filled states and at the Fermi level can be too high."], "values": {"filled_shells": {"Sc 3d": {"electrons_per_atom": 1.8, "centre_eV": -2.42, "lower_mark_eV": -4.7, "upper_mark_eV": -0.3}, "Pd 4d": {"electrons_per_atom": 9.4, "centre_eV": -3.16, "lower_mark_eV": -4.6, "upper_mark_eV": -1.5}, "Cu 3d": {"electrons_per_atom": 9.7, "centre_eV": -2.85, "lower_mark_eV": -3.9, "upper_mark_eV": -1.9}}, "states_at_the_fermi_level_per_eV_per_atom": 0.46, "mean_states_per_eV_per_atom_in_ranges_from_the_fermi_level": {"−1.5 to 0 eV": 0.57, "−0.3 to 0 eV": 0.47, "0 to 0.3 eV": 0.43, "0 to 1.5 eV": 0.4}, "shares_at_the_fermi_level_percent": {"Sc 3d": 44, "Pd 4d": 13, "Cu 3d": 5, "the rest": 38}, "states_at_the_fermi_level_per_eV_per_atom_of_its_element": {"Sc 3d": 0.71, "Pd 4d": 0.14, "Cu 3d": 0.079}}, "structure": {"cell": {"a": 9.005, "b": 3.957, "c": 6.075, "beta": 94.55}, "sites": [["Sc", "4i", 0.4122, 0, 0.2665], ["Pd", "2a", 0, 0, 0], ["Pd", "4i", 0.2908, 0, 0.8296], ["Cu", "4i", 0.1297, 0, 0.4225]], "relaxed_in": "r²SCAN", "starting_structure": "a calculated one from the Alexandria database"}, "ground_state": {"method": "r²SCAN", "program": "our DFT code", "energy_above_hull_meV_per_atom": 72, "magnetic_order": "none"}, "notes_on_the_results": {"notes": ["Within 1.5 eV of the Fermi level the density of states, per eV and atom and averaged over about 0.1 eV, is highest (1.32) at the lower end of that range. Within 1.5 eV of the Fermi level it is lowest (0.28) at +0.40 eV."]}, "run_times": {"this_property": ["Our DFT code, r²SCAN single point with density of states (7 atoms, 600 k-points, 3,564-point k-mesh for the density of states): 34 s on 16 vCPUs (AMD EPYC)."]}}